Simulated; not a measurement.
{"formula": "ZrPS", "space_group": "P4/nmm", "property": "electric field gradients and quadrupole couplings", "method": {"name": "r²SCAN", "program": "dft", "known_error": "In our tests on 74 crystals, 83 quadrupole couplings of various elements lay typically 10% from the measured ones, and within 25% four times in five, though small ones can be far off."}, "notes": ["The gradients are for atoms at rest. Vzz is the tensor's principal value of largest size. A coupling is the size of eQVzz/h, for the isotope's tabulated quadrupole moment Q (Stone, IAEA, INDC(NDS)-0833, 2021)."], "caution": "Some of these results are doubtful; see the notes after them.", "values": {"sites": {"Zr": {"Vzz_1e21_V_per_m2": -1.42, "asymmetry": 0.0, "isotope": "91Zr", "quadrupole_coupling_size_MHz": 6.05, "highest_NQR_line_MHz": 1.82}, "P": {"Vzz_1e21_V_per_m2": -8.17, "asymmetry": 0.0}, "S": {"Vzz_1e21_V_per_m2": -2.05, "asymmetry": 0.0, "Vzz_axis": "along c (towards a neighbouring Zr)", "isotope": "33S", "quadrupole_coupling_size_MHz": 3.44, "highest_NQR_line_MHz": 1.72}}}, "structure": {"origin_choice": 2, "cell": {"a": 3.616, "c": 7.819}, "sites": [["Zr", "2c", 0.25, 0.25, 0.2564], ["P", "2a", 0.75, 0.25, 0], ["S", "2c", 0.25, 0.25, 0.6257]], "relaxed_in": "r²SCAN", "starting_structure": "a calculated one from the Alexandria database"}, "ground_state": {"method": "r²SCAN", "program": "dft", "energy_above_hull_meV_per_atom": 67, "magnetic_order": "none"}, "notes_on_the_results": {"notes": ["By Löwdin's projections, S's p orbital along the axis of Vzz holds 1.60 electrons, and the two across it 1.54 each on average. These counts move charge from anions to cations, so they compare only between sites with like neighbours, and to about 0.03 electron. In our tests an imbalance of under 0.2 electron followed the gradient poorly.", "At Zr and P, a coarser mesh of k-points may change the gradient by up to a quarter, or by 0.04 × 10²¹ V/m² where it is small.", "The remaining notes are on the crystal's structure and ground state.", "The crystal lies 67 meV per atom above another structure of this formula, one from Alexandria in space group Immm."]}, "run_times": {"this_property": ["r²SCAN single point with electric field gradients (6 atoms, 3,888 k-points): 11 s on 16 vCPUs (Intel Xeon).", "r²SCAN single point with electric field gradients (6 atoms, 1,800 k-points): 21 s on 4 vCPUs (Intel Xeon).", "r²SCAN single point (6 atoms, 968 k-points): 19 s on 4 vCPUs (Intel Xeon).", "Together these used 5.6 vCPU-minutes."]}}